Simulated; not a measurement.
{"formula": "K2HgCl2F2", "space_group": "Pbam", "property": "Bader charges", "method": {"name": "r²SCAN, with Bader's analysis of the density", "program": "our DFT code", "known_error": "In our tests on over 100 crystals, our DFT code's and VASP's mean charges of an element differed by 0.01 e in the median, and by about 0.3 e at most, in perchlorates, where our DFT code's match a calculation with all the electrons."}, "notes": ["A Bader charge is not an oxidation state: in a salt it's usually smaller, and in an alloy it also counts how the atoms share the space.", "Our own script averages the atoms' charges, and gives any maximum of the density on a bond between two like atoms of a non-metal or metalloid to those atoms.", "The values leave out spin–orbit coupling.", "The remaining notes are on the crystal's structure and ground state.", "The gap of a halide in r²SCAN is typically 25 to 35% too narrow, by our tests."], "caution": "The crystal's structure or ground state is in some doubt; see the notes after the results.", "values": {"mean_charges_e": {"K": 0.88, "Hg": 1.06, "Cl": -0.6, "F": -0.81}, "mean_basin_volumes_Å3": {"K": 19.9, "Hg": 19.1, "Cl": 30.4, "F": 17.8}}, "structure": {"cell": {"a": 7.023, "b": 11.944, "c": 3.78}, "sites": [["K", "4g", 0.1202, 0.2915, 0], ["Hg", "2b", 0, 0, 0.5], ["Cl", "4g", 0.2448, 0.5445, 0], ["F", "4h", 0.0995, 0.8118, 0.5]], "relaxed_in": "r²SCAN", "starting_structure": "a calculated one, made by putting other elements into a structure from the Materials Project or the Crystallography Open Database and relaxing it with the learned potential PET-OMat"}, "ground_state": {"method": "r²SCAN", "program": "our DFT code", "energy_above_hull_meV_per_atom": 6, "magnetic_order": "none"}, "notes_on_the_results": {"notes": ["The basins leave out 2% of the cell, where the density is under 0.001 electrons per bohr³.", "The remaining notes are on the crystal's structure and ground state.", "The crystal lies 6 meV per atom above another structure of this formula, one from Alexandria in space group I4/mmm."]}, "run_times": {"this_property": ["Our DFT code, r²SCAN single point with Bader charges (14 atoms, 120 k-points): 42 s on 4 vCPUs (Intel Xeon)."]}}